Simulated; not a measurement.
{"material": "amorphous SiO₂/largely crystalline HfO₂ with an oxide layer of 50% Eu and 50% Rb", "family": "dipole layers between amorphous silica and largely crystalline hafnia", "design": {"dopant": "Eu", "codopant": "Rb", "share": 50}, "added_cations_1e14_per_cm2": {"Eu": 3.63, "Rb": 3.63}, "method": "Learned potentials made this structure. NEP89 quenched the two films, and PET-MAD relaxed them, and then, with every mass set to 25 u, melted the middle of the stack at 5000 K, held it at 3200 K for 4.5 ps, cooled it to 1400 K in 9 ps and then to 100 K, and relaxed it. r²SCAN in VASP at 420 eV (PAW, Γ point, dipole correction) then relaxed it for up to 12 steps, towards 0.12 eV/Å. Atoms tagged 0 stayed where the potentials put them, and those tagged 2 moved as one body. A threshold shift is the vacuum step of a blank, which is the same stack with a layer of HfO₂, less this stack's. The learned potential is poor for open 4f shells, so it melted Y in place of Eu, and only the DFT relaxation tells the two apart. There Eu is trivalent, with its 4f electrons held in the core, so their levels are left out of the gap. Our DFT code has no PAW file of Eu, Gd or Yb with 4f in the core, so VASP calculated these cells. The undoped ones are our DFT code's.", "check_against_measurements": "This method missed its check: for six elements, differences between mean shifts were 0.32 V off, where 0.25 was allowed and predicting no change gives 0.44. That supports a large change's direction, and not its size. The other quantities are unchecked. No measured shift was compared for Eu. No measured shift was compared for Rb.", "limits": "There is no silicon channel, gate metal or fixed charge, and the layer was put at the interface by hand. The potentials have no explicit long-range electrostatics. PET-MAD's energies favour large dipoles more than r²SCAN's do, so it probably exaggerates differences between layers. The slab's free faces can set its gap. The melt's height is fixed by an assumed volume for each oxide, which the added thickness mostly repeats.", "note": "This is one small glass. Its step scatters from glass to glass by 0.6 to 1.2 V, depending on the layer, so only the mean of many is a prediction. A state's shares are of its weight inside VASP's PAW spheres, and another division would give other shares.", "zero_of_the_shifts": "The blank only adds HfO₂ to HfO₂, which should shift nothing, yet its vacuum step lies 0.26 ± 0.05 V from that of the stack with no layer, for an unknown cause. So the zero of these shifts is unsure by about that much, and those from the blank were mostly more negative than the measured ones.", "threshold_shift_of_all_cells_V": {"mean": -1.35, "standard_error": 0.097, "cells": 124, "mean_from_the_stack_with_no_layer": -1.085}, "r2SCAN": {"vacuum_step_hafnia_less_silica_eV": -1.178, "slab_gap_eV": 3.742, "highest_filled_state_shares": {"Si": 0.02, "O": 0.97, "Hf": 0.0, "Rb": 0.0, "Eu": 0.0}, "lowest_empty_state_shares": {"Si": 0.01, "O": 0.2, "Hf": 0.56, "Rb": 0.02, "Eu": 0.21}, "threshold_shift_V": 0.327, "largest_force_left_eV_per_angstrom": 0.288, "dopants": {"Eu": {"effective_coordination_number": 5.06, "oxygen_bond_angstrom": 2.286, "share_of_its_oxygens_on_Si": 0.28, "share_of_its_oxygens_on_Hf": 0.72}, "Rb": {"effective_coordination_number": 7.2, "oxygen_bond_angstrom": 3.07, "share_of_its_oxygens_on_Si": 0.81, "share_of_its_oxygens_on_Hf": 0.26}}, "Si_O_Si_bridges": 44, "oxygens_on_one_Si": 9, "O_O_bonds": 0}, "structure_from_the_learned_potentials": {"cell_angstrom": [10.5, 10.5, 29.0], "elements": "Si O Si O O O O O O Si O O O O Si Si O Si O Si O O O O Si O Si Si O O Si O O Si Si Si O O O Si O Si O O O Si Si Si Si O O O O O O O O O O O Si Si O O Si O O Si O O O O O O O Hf Hf O O Hf O O O Hf O O Hf O Hf O O Hf O Hf O O Hf Hf O O Hf O O Hf O O O O Hf Hf Hf O O O O O Hf O Hf O O O O O O O O Hf Hf O O O Hf Hf Hf O O O O O O Hf Hf O Rb O O Rb Eu O O O Eu Eu O O Rb O Eu Rb", "tags": "0001010000110101000111100111100111110110010100100001100100011101111000111121211111212121212121111122121121212222111221222221121112212212122212221111111111111111", "positions_angstrom": [[9.522, 5.212, 6.292], [1.116, 10.161, 7.503], [8.882, 2.516, 6.285], [2.374, 0.352, 14.002], [2.77, 6.05, 5.46], [6.3, 3.264, 13.284], [8.828, 3.955, 5.508], [6.67, 3.954, 8.858], [2.35, 8.626, 5.578], [1.227, 9.735, 5.913], [8.59, 7.128, 14.508], [10.326, 5.684, 12.376], [7.623, 1.512, 6.018], [4.224, 8.406, 9.831], [9.323, 7.994, 6.232], [2.812, 4.838, 9.091], [2.025, 3.406, 5.197], [4.542, 7.228, 8.743], [2.175, 1.933, 7.248], [2.892, 0.684, 12.541], [7.911, 1.517, 9.999], [0.783, 1.729, 9.461], [1.859, 1.693, 11.798], [5.944, 7.46, 7.924], [6.15, 8.318, 6.544], [2.931, 9.811, 11.621], [8.483, 8.723, 14.57], [10.427, 8.18, 9.281], [2.917, 0.219, 9.203], [8.635, 5.38, 7.66], [1.447, 2.0, 5.791], [7.302, 9.592, 10.642], [5.684, 2.498, 10.808], [6.976, 9.637, 12.284], [10.47, 5.318, 10.716], [1.557, 2.692, 10.566], [1.71, 0.561, 5.07], [2.873, 3.394, 9.892], [5.944, 8.568, 12.736], [3.375, 7.465, 6.028], [9.518, 6.581, 5.45], [5.751, 2.02, 12.373], [7.717, 8.217, 6.124], [4.17, 5.78, 9.416], [3.365, 7.484, 7.653], [2.111, 4.739, 6.173], [0.462, 8.71, 16.267], [8.258, 4.146, 8.635], [6.875, 0.624, 7.184], [3.033, 4.495, 7.469], [9.944, 7.774, 7.738], [6.743, 0.756, 12.589], [0.522, 3.732, 11.149], [5.924, 9.937, 6.636], [8.842, 2.826, 7.883], [9.705, 9.617, 9.782], [4.935, 7.755, 5.573], [0.576, 4.932, 6.672], [10.242, 9.147, 5.544], [1.507, 8.517, 9.707], [8.279, 10.411, 9.638], [6.536, 2.362, 9.462], [5.98, 1.523, 8.177], [9.979, 6.964, 10.246], [2.894, 9.332, 10.053], [9.021, 4.572, 10.027], [8.458, 9.41, 13.053], [1.67, 0.915, 8.4], [10.326, 1.927, 5.913], [8.086, 10.448, 8.03], [1.409, 5.494, 9.627], [1.29, 8.724, 20.082], [4.76, 9.968, 16.591], [0.035, 1.119, 18.069], [1.376, 4.604, 23.926], [1.448, 10.111, 18.604], [8.381, 6.049, 22.396], [8.363, 1.41, 20.245], [1.587, 9.887, 16.45], [8.226, 5.184, 17.912], [9.478, 3.538, 18.422], [1.394, 0.954, 20.265], [6.624, 2.213, 21.92], [10.232, 2.202, 19.765], [1.369, 2.16, 23.863], [5.311, 1.747, 15.486], [3.124, 3.456, 23.502], [10.021, 6.107, 18.073], [6.626, 3.463, 23.506], [4.846, 0.964, 20.28], [4.879, 9.855, 23.922], [3.094, 2.415, 19.678], [10.122, 7.456, 21.905], [3.132, 7.48, 19.787], [4.8, 3.483, 19.96], [3.139, 8.915, 18.401], [6.549, 0.354, 16.339], [4.834, 10.05, 18.75], [6.629, 10.183, 22.109], [8.382, 9.861, 23.92], [6.517, 2.252, 19.805], [3.129, 4.927, 22.11], [1.357, 6.198, 20.147], [6.491, 7.539, 19.735], [10.125, 10.182, 22.098], [3.295, 3.564, 17.947], [3.124, 2.206, 21.914], [6.923, 3.902, 18.754], [4.879, 0.798, 22.4], [10.129, 8.71, 23.488], [1.376, 0.794, 22.387], [10.117, 2.21, 21.908], [0.001, 8.652, 17.883], [3.298, 6.184, 18.185], [8.382, 6.647, 20.119], [8.377, 2.168, 23.872], [4.879, 6.046, 22.399], [8.316, 4.457, 15.998], [3.13, 8.708, 23.492], [6.639, 7.461, 21.914], [3.132, 7.454, 21.91], [3.131, 10.179, 22.102], [4.873, 4.607, 23.93], [6.541, 6.353, 18.07], [6.64, 9.109, 18.527], [1.378, 7.413, 23.858], [4.806, 8.667, 20.227], [10.307, 7.377, 19.652], [6.525, 3.35, 15.304], [8.388, 7.417, 23.87], [6.628, 4.934, 22.116], [6.265, 1.163, 18.151], [8.376, 0.802, 22.394], [1.378, 6.041, 22.392], [4.891, 4.841, 18.374], [4.872, 2.164, 23.876], [1.354, 3.468, 19.708], [4.884, 7.414, 23.868], [8.378, 4.611, 23.927], [10.127, 4.928, 22.106], [4.918, 6.176, 20.194], [6.634, 8.711, 23.498], [10.124, 3.457, 23.498], [1.38, 9.855, 23.913], [5.074, 7.419, 15.397], [4.268, 1.516, 12.695], [3.093, 0.933, 18.243], [0.662, 8.454, 12.618], [1.486, 4.876, 17.964], [0.872, 7.29, 15.605], [9.82, 9.374, 15.288], [0.657, 4.044, 15.93], [9.767, 2.53, 16.544], [10.192, 5.694, 14.64], [7.234, 9.26, 15.414], [5.429, 4.526, 16.377], [7.124, 6.32, 11.495], [7.894, 1.804, 15.676], [3.257, 0.841, 15.94], [9.39, 1.909, 12.537]]}, "structure_after_r2SCAN": {"cell_angstrom": [10.5, 10.5, 29.0], "elements": "Si O Si O O O O O O Si O O O O Si Si O Si O Si O O O O Si O Si Si O O Si O O Si Si Si O O O Si O Si O O O Si Si Si Si O O O O O O O O O O O Si Si O O Si O O Si O O O O O O O Hf Hf O O Hf O O O Hf O O Hf O Hf O O Hf O Hf O O Hf Hf O O Hf O O Hf O O O O Hf Hf Hf O O O O O Hf O Hf O O O O O O O O Hf Hf O O O Hf Hf Hf O O O O O O Hf Hf O Rb O O Rb Eu O O O Eu Eu O O Rb O Eu Rb", "tags": "0001010000110101000111100111100111110110010100100001100100011101111000111121211111212121212121111122121121212222111221222221121112212212122212221111111111111111", "positions_angstrom": [[9.522, 5.212, 6.292], [1.116, 10.161, 7.503], [8.882, 2.516, 6.285], [2.104, 0.341, 13.92], [2.77, 6.05, 5.46], [6.179, 3.118, 13.169], [8.828, 3.955, 5.508], [6.67, 3.954, 8.858], [2.35, 8.626, 5.578], [1.227, 9.735, 5.913], [8.267, 6.836, 14.306], [10.236, 5.638, 12.318], [7.623, 1.512, 6.018], [4.197, 8.414, 9.808], [9.323, 7.994, 6.232], [2.795, 4.834, 9.088], [2.025, 3.406, 5.197], [4.542, 7.228, 8.743], [2.175, 1.933, 7.248], [2.732, 0.624, 12.495], [7.884, 1.497, 10.01], [0.733, 1.752, 9.394], [1.743, 1.628, 11.707], [5.944, 7.46, 7.924], [6.15, 8.318, 6.544], [2.825, 9.735, 11.618], [8.189, 8.431, 14.372], [10.393, 8.174, 9.287], [2.892, 0.218, 9.228], [8.635, 5.38, 7.66], [1.447, 2.0, 5.791], [7.165, 9.535, 10.498], [5.581, 2.423, 10.731], [6.78, 9.482, 12.117], [10.432, 5.301, 10.678], [1.502, 2.689, 10.524], [1.71, 0.561, 5.07], [2.837, 3.388, 9.884], [5.7, 8.426, 12.494], [3.375, 7.465, 6.028], [9.518, 6.581, 5.45], [5.612, 1.88, 12.27], [7.717, 8.217, 6.124], [4.146, 5.781, 9.416], [3.365, 7.484, 7.653], [2.111, 4.739, 6.173], [0.18, 8.41, 16.066], [8.258, 4.146, 8.635], [6.875, 0.624, 7.184], [3.033, 4.495, 7.469], [9.944, 7.774, 7.738], [6.578, 0.595, 12.481], [0.483, 3.72, 11.136], [5.924, 9.937, 6.636], [8.842, 2.826, 7.883], [9.658, 9.601, 9.818], [4.935, 7.755, 5.573], [0.576, 4.932, 6.672], [10.242, 9.147, 5.544], [1.474, 8.502, 9.673], [8.226, 10.381, 9.63], [6.52, 2.357, 9.451], [5.98, 1.523, 8.177], [9.948, 6.944, 10.226], [2.853, 9.305, 10.045], [9.0, 4.557, 10.021], [8.239, 9.156, 12.881], [1.67, 0.915, 8.4], [10.326, 1.927, 5.913], [8.086, 10.448, 8.03], [1.38, 5.484, 9.608], [1.034, 8.177, 19.829], [4.4, 9.718, 16.329], [-0.207, 0.651, 17.866], [1.086, 4.049, 23.64], [1.2, 9.605, 18.397], [8.091, 5.494, 22.11], [8.091, 0.904, 19.968], [1.289, 9.588, 16.268], [7.975, 4.718, 17.811], [9.282, 3.116, 18.248], [1.087, 0.416, 20.038], [6.334, 1.658, 21.634], [9.967, 1.701, 19.533], [1.079, 1.605, 23.577], [5.013, 1.564, 15.294], [2.834, 2.901, 23.216], [9.765, 5.685, 17.751], [6.336, 2.908, 23.22], [4.618, 0.423, 20.014], [4.589, 9.3, 23.636], [2.854, 1.876, 19.482], [9.833, 6.901, 21.619], [2.846, 6.952, 19.512], [4.548, 2.958, 19.681], [2.86, 8.361, 18.103], [6.171, 0.062, 16.004], [4.573, 9.507, 18.461], [6.339, 9.628, 21.823], [8.092, 9.306, 23.634], [6.25, 1.71, 19.525], [2.839, 4.372, 21.824], [1.046, 5.672, 19.868], [6.172, 6.995, 19.496], [9.835, 9.627, 21.812], [3.055, 2.905, 17.615], [2.834, 1.651, 21.628], [6.644, 3.286, 18.351], [4.589, 0.242, 22.114], [9.839, 8.155, 23.202], [1.086, 0.239, 22.101], [9.828, 1.655, 21.622], [-0.29, 8.229, 17.665], [3.022, 5.609, 17.962], [8.106, 6.028, 19.803], [8.087, 1.613, 23.586], [4.589, 5.49, 22.113], [8.043, 4.121, 15.859], [2.84, 8.153, 23.206], [6.349, 6.906, 21.628], [2.842, 6.899, 21.624], [2.841, 9.624, 21.816], [4.583, 4.052, 23.644], [6.236, 5.785, 17.88], [6.318, 8.509, 18.272], [1.088, 6.858, 23.572], [4.491, 8.126, 19.955], [10.033, 6.878, 19.376], [6.285, 3.106, 15.158], [8.098, 6.862, 23.584], [6.338, 4.379, 21.83], [6.034, 0.588, 17.903], [8.087, 0.246, 22.108], [1.088, 5.486, 22.106], [4.615, 4.32, 18.099], [4.582, 1.608, 23.59], [1.14, 2.917, 19.517], [4.594, 6.859, 23.582], [8.088, 4.056, 23.641], [9.838, 4.373, 21.82], [4.618, 5.637, 19.947], [6.344, 8.156, 23.212], [9.834, 2.902, 23.212], [1.09, 9.3, 23.627], [4.738, 7.121, 15.21], [4.119, 1.429, 12.603], [2.832, 0.369, 18.156], [0.596, 8.346, 12.634], [1.184, 4.307, 17.749], [0.648, 7.034, 15.357], [9.507, 9.077, 15.132], [0.406, 3.543, 15.659], [9.489, 2.015, 16.303], [9.938, 5.396, 14.517], [6.912, 8.95, 15.183], [5.061, 4.234, 16.11], [7.088, 6.155, 11.576], [7.564, 1.472, 15.425], [2.936, 0.89, 15.913], [9.361, 1.732, 12.453]]}, "run_times": ["melt and quench of 2 cells with the learned potential PET-MAD, 64 runs (160 atoms): 1,997 to 6,272 s each on 4 vCPUs (AMD EPYC, Intel Xeon).", "r²SCAN relaxation in VASP, 124 runs (160 atoms): 859 to 5,820 s each on 16 vCPUs (AMD EPYC, Intel Xeon).", "HSE06 single point in VASP, 4 runs (160 atoms): 1,174 to 1,704 s each on 16 vCPUs (AMD EPYC).", "r²SCAN relaxation in VASP, with no result as it passed its time limit: 24,004 s on 16 vCPUs (AMD EPYC)."]}